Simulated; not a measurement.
{"formula": "FeTaO4", "space_group": "C2/m", "property": "dielectric response", "method": {"name": "r²SCAN+U (U = 2.5 eV on Fe) finite displacements for the vibrations and the Born charges, by forces and Berry phases, and HSE06 perturbation theory for the electronic permittivity, at 0 K, in its magnetic order and averaged over that order's domains", "program": "dft", "known_error": "In our tests of this method on magnetic insulators in which HSE06 gave a value, most of them with a U, the electronic permittivity was typically 5% from the measured one (12 crystals, whose mean errors reached 10%), and the static one typically 7% (15, many measured at room temperature, whose mean errors reached 21%)."}, "notes": ["Perturbation theory here doesn't take r²SCAN with spin, so the electronic permittivity is HSE06's, on the same structure.", "The indices and the reflectance, at normal incidence, hold well below the gap and above the vibrations, and the polarisability is by Clausius and Mossotti's relation. A single permittivity is a mean over directions, and the single index and the reflectance follow from the mean electronic permittivity. The principal indices are listed lowest first, and the birefringence is their spread.", "Tensors have x along a and y in the plane of a and b, and a Born tensor is that of the atom at its site's listed position, with a row for each direction of the field. An element's sites are numbered in the structure's order.", "The listed frequencies are harmonic, at Γ and transverse, with each degenerate set given once. Stability away from Γ wasn't calculated.", "The values leave out spin–orbit coupling.", "The remaining notes are on the crystal's structure and ground state.", "In our tests on oxides, the gap in r²SCAN with a U missed measured ones by 0.5 eV on average, and was about as often too wide as too narrow.", "r²SCAN+U can choose the wrong magnetic order, or give one to a crystal that really has none."], "values": {"static_permittivity": 16.6, "electronic_permittivity": 4.47, "ionic_permittivity": 12.1, "refractive_index": 2.11, "principal_refractive_indices": [2.059, 2.134, 2.147], "birefringence": 0.088, "reflectance_below_the_gap": 0.128, "electronic_polarisability_Å3_per_formula_unit": 9.82, "static_permittivity_tensor": [[14.8, 0, 0.3], [0, 19.0, 0], [0.3, 0, 16.0]], "electronic_permittivity_tensor": [[4.24, 0, 0.05], [0, 4.55, 0], [0.05, 0, 4.6]], "born_charges_e": [{"site": "Fe", "mean": 4.08, "tensor": [[4.11, 0, -0.41], [0, 3.67, 0], [-0.1, 0, 4.45]]}, {"site": "Ta", "mean": 6.29, "tensor": [[5.57, 0, 0.72], [0, 6.94, 0], [0.24, 0, 6.37]]}, {"site": "O1", "mean": -2.62, "tensor": [[-4.36, 0, -0.66], [0, -1.03, 0], [-0.6, 0, -2.46]]}, {"site": "O2", "mean": -2.41, "tensor": [[-0.91, 0, -0.07], [0, -1.07, 0], [0.06, 0, -5.25]]}, {"site": "O3", "mean": -2.53, "tensor": [[-2.42, 0, 0.37], [0, -3.17, 0], [0.32, 0, -2.0]]}, {"site": "O4", "mean": -2.81, "tensor": [[-1.99, 0, 0.04], [0, -5.33, 0], [0.09, 0, -1.11]]}], "infrared_active_frequencies_cm-1": [149, 207, 240, 250, 267, 271, 298, 329, 355, 400, 466, 482, 646, 747, 889], "permittivity_that_each_adds": [0.45, 0.61, 1.6, 1.26, 0.74, 0.17, 1.15, 1.43, 0.73, 0.93, 1.74, 0.35, 0.29, 0.37, 0.32], "other_optical_frequencies_cm-1": [79, 106, 139, 175, 186, 231, 251, 269, 306, 321, 384, 395, 472, 492, 509, 665, 727, 881], "highest_polar_longitudinal_frequency_cm-1": 1013}, "structure": {"cell": {"a": 12.554, "b": 3.843, "c": 6.672, "beta": 107.52}, "sites": [["Fe", "4i", 0.197, 0, 0.3061], ["Ta", "4i", 0.1042, 0, 0.7234], ["O", "4i", 0.0545, 0, 0.3687], ["O", "4i", 0.1372, 0, 0.008], ["O", "4i", 0.2563, 0, 0.6485], ["O", "4i", 0.3663, 0, 0.3]], "relaxed_in": "r²SCAN+U (U = 2.5 eV on Fe)", "starting_structure": "a calculated one from the Alexandria database"}, "ground_state": {"method": "r²SCAN+U", "program": "dft", "energy_above_hull_meV_per_atom": 9, "magnetic_order": "antiferromagnetic"}, "notes_on_the_results": {"notes": ["Of the 12.1 that the ions add to the mean permittivity, 1.74 comes from the vibration at 466 cm⁻¹ (kinetic energy 90% O), 1.60 from that at 240 cm⁻¹ (87% O and 11% Fe) and 1.43 from that at 329 cm⁻¹ (73% O and 23% Ta). The lowest vibration that adds 0.1 or more is at 149 cm⁻¹ (58% Fe and 33% Ta), and adds 0.45. The polar vibrations' mean frequency, weighted by what each adds and taken over inverse squares, is 290 cm⁻¹.", "The lowest optical vibration's kinetic energy is 91% Ta, and the highest one's 97% O.", "The structure's symmetry forbids piezoelectricity.", "For comparison, the crystal was relaxed again and calculated wholly in PBEsol, with a U of 3.5 eV on Fe. Its volume there is 0.3% smaller. Its gap on the k-mesh is then 2.16 eV. That gives a mean electronic permittivity of 5.59 and a static one of 18.8, with the lowest vibration at 75 cm⁻¹. That relaxation, and any run in PBEsol with phonons or Berry phases, count in this record's times, but not in its values.", "The remaining notes are on the crystal's structure and ground state.", "The crystal lies 9 meV per atom above another structure of this formula, one from the Materials Project in space group P2/c."]}, "run_times": {"this_property": ["r²SCAN+U finite-difference Γ-point phonons with their ground state (24 atoms, 48 k-points, spin-polarised): 4.5 min on 16 vCPUs (AMD EPYC).", "r²SCAN+U single point with Berry-phase polarisation, 37 runs (24 atoms, 100 k-points, spin-polarised): 12 to 77 s each on 16 vCPUs, summing to 23 min.", "HSE06 single point (24 atoms, 18 k-points, spin-polarised): 30 s on 16 vCPUs (AMD EPYC).", "HSE06 DFPT permittivity and Born charges with their ground state (24 atoms, 18 k-points, further k-points of its own for the field's response, spin-polarised): 5.5 min on 32 vCPUs (Intel Xeon).", "PBEsol+U single point, 2 runs (24 atoms, spin-polarised): 7 s (36 k-points) and 21 s (144 k-points) on 16 vCPUs (AMD EPYC).", "PBEsol+U relaxation (24 atoms, 36 k-points, spin-polarised, 6 steps): 9 s on 16 vCPUs (AMD EPYC).", "PBEsol+U single point with band energies, 2 runs (24 atoms, 144 k-points, spin-polarised): 14 s (bands at 29 k-points) and 25 s (bands at 101 k-points) on 16 vCPUs (AMD EPYC).", "PBEsol+U DFPT Γ-point phonons, permittivity and Born charges with their ground state (24 atoms, 48 k-points, further k-points of its own for the field's response, spin-polarised): 99 s on 16 vCPUs (AMD EPYC).", "Together these used 11 vCPU-hours."]}}